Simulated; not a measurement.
{"reaction": "Se(SiMe3)2 + NH3 → Se(SiMe3)(NH2) + SiHMe3", "what": "Exchange of SiMe3 in bis(trimethylsilyl)selenium with NH3, in the gas", "ligands": {"SiMe3": "trimethylsilyl", "NH2": "amido"}, "about": "Each species is calculated as one uncharged molecule in vacuum, in its lowest form found, whatever its form in a real solid, liquid or vapour. Molecules are chosen to fill series, and some have never been made.", "series": ["Exchange of X in SeX2 with NH3, in the gas", "Exchange of SiMe3 in Se(SiMe3)2 with a co-reactant, in the gas"], "method": {"program": "The DFT code, in Gaussian basis sets, with all electrons and scalar relativity (X2C).", "structures": "Shapes, conformers and spins were searched with the learned potential OrbMol-v2. The lowest few of each spin were then relaxed in PBE0-D3(BJ), which also gave the harmonic vibrations. That used x2c-TZVPPall on C and H, and the energies' basis on other atoms.", "energies": "Single points on those structures, each with a search for lower electronic states, in x2c-TZVPPall (quadruple zeta from K on) with added diffuse functions, and with no counterpoise correction. Open shells are unrestricted, and so is a singlet where that lowers it. Each species has the spin that is lowest in ωB97M-V, which is the main method. ωB97M(2) is a double hybrid.", "CCSD(T)": "On restricted Hartree–Fock orbitals, in x2c-TZVPPall, plus MP2's change on going to x2c-QZVPPall with added diffuse functions. Hf to Hg instead have cc-pwCVTZ-PP and cc-pwCVQZ-PP, with core potentials. The valence is correlated, with any shells just under it, and the rest is frozen. It isn't extrapolated to a complete basis.", "thermal_terms": "An ideal gas at 1 bar, of rigid rotors with PBE0-D3(BJ)'s unscaled harmonic vibrations. The entropy of modes under about 100 cm⁻¹ is damped by Grimme's formula. Only one conformer counts, so entropies and free energies of floppy molecules are rough. All the methods share these terms, and the spin–orbit shift.", "charges_and_bond_orders": "Intrinsic charges and spin populations come from the DFT code's own form of intrinsic atomic orbitals, and bond orders are Wiberg–Mayer indices in similar orbitals.", "spin_orbit_coupling": "Only degenerate radicals' first-order lowering is counted, from their PBE0 orbitals, or for a free atom from the DFT code's built-in PBE atom."}, "check_against_measurements": "This reaction counts as unchecked, as the check had too few cases like it. On 30 measured exchange enthalpies (nearly all the mean, per ligand, of replacing all of a centre's halides, methyls or hydrides with HF or water), ωB97M-V is off by a mean of 5 kJ/mol (11%), and passes the marks that were set beforehand.", "check_of_the_search": "Of 139 random reactions that were searched again, with 2.5 times the effort and other random starts, 0 of 263 species and 2 of 32 saddles came out over 4 kJ/mol lower. The largest fall in a barrier was 41 kJ/mol (13%). The reaction enthalpies moved by a mean of 0.1 kJ/mol (0.04%). That leaves out 1 whose repeat hadn't ended.", "products_less_reactants": {"enthalpy_at_298_K_kJ_per_mol": {"ωB97M-V": 167.7, "PBE0-D3(BJ)": 173.1, "r²SCAN-D4": 169.1, "ωB97M(2)": 168.8, "CCSD(T)": 171.5}, "agreement": "The 5 values agree on its sign. They span 5 kJ/mol, or 3% of ωB97M-V's.", "its_parts_kJ_per_mol": {"ωB97M-V electronic energy": 175.8, "spin–orbit shift": 0.0, "PBE0-D3(BJ) zero-point energy": -4.4, "heating to 298 K": -3.8}, "PBE0-D3(BJ)_entropy_at_298_K_J_per_mol_K": 29, "ωB97M-V_Gibbs_energy_at_1_bar_kJ_per_mol": {"298 K": 159, "500 K": 152, "700 K": 145}, "D3(BJ)_dispersion's_part_of_PBE0's_value_kJ_per_mol": 14.6}, "barrier": {"path": "One step, in the reactant's spin, in which one molecule of the co-reactant binds to the centre, and passes a hydrogen to the leaving ligand's donor atom. No other mechanism was searched, and one may be faster. Any complex of the two reactants isn't calculated here. Where a Lewis acid meets a base such as NH3 or H2O, the barrier from their complex can be higher by 100 kJ/mol or more.", "search": "It's the lowest found in 80 tries with the learned potential OrbMol-v2, refined in PBE0-D3(BJ). Only the potential's own saddle, which lies close by, was followed downhill to both sides.", "check_against_measurements": "This kind of step is unchecked, as the check had no such case. A check on 9 measured activation energies (of β-hydride elimination from alkyls of B, Al and Ga, and of the decay of SiH4, Si2H6 and GeH4) missed its marks, as only 5 gave a saddle in PBE0. With ωB97M-V added for such saddles, 9 of the same cases give one, and ωB97M-V is off by a mean of 10 kJ/mol (6.3%), and most on Si2H6, whose saddle lies under its products. Its changes between like molecules are 83% off, and too few are clear for a verdict.", "from_the_separate_reactants_to_the_saddle_without_tunnelling": {"enthalpy_at_298_K_kJ_per_mol": {"ωB97M-V": 399.3, "PBE0-D3(BJ)": 371.0, "r²SCAN-D4": 367.5, "ωB97M(2)": 401.2, "CCSD(T)": 396.6}, "agreement": "The 5 values agree on its sign. They span 34 kJ/mol, or 8% of ωB97M-V's.", "its_parts_kJ_per_mol": {"ωB97M-V electronic energy": 408.0, "spin–orbit shift": 0.0, "PBE0-D3(BJ) zero-point energy": -6.3, "heating to 298 K": -2.4}, "PBE0-D3(BJ)_entropy_at_298_K_J_per_mol_K": -123, "ωB97M-V_Gibbs_energy_at_1_bar_kJ_per_mol": {"298 K": 436, "500 K": 464, "700 K": 492}, "D3(BJ)_dispersion's_part_of_PBE0's_value_kJ_per_mol": -2.0}, "saddle_in_PBE0-D3(BJ)": {"imaginary_wavenumber_cm⁻¹": 390, "breaking": [{"bond": "N–H", "length_Å": 1.104, "order": 0.61}, {"bond": "Se–Si", "length_Å": 3.144, "order": 0.3}], "forming": [{"bond": "Si–H", "length_Å": 2.19, "order": 0.25}, {"bond": "Se–N", "length_Å": 2.029, "order": 0.64}], "moving_hydrogen's_intrinsic_charge_e": 0.23, "centre's_intrinsic_charge_e": -0.03, "atoms_Å": "Se 0.000 0.000 0.000; C -1.940 -0.346 2.595; Si -1.456 1.063 1.464; C -2.970 1.749 0.596; C -0.626 2.427 2.446; H -2.429 -1.149 2.041; H -1.069 -0.764 3.102; H -2.636 0.010 3.359; H -3.709 2.077 1.334; H -3.435 0.990 -0.036; H -2.729 2.612 -0.027; H -0.374 3.286 1.819; H 0.292 2.068 2.915; H -1.295 2.784 3.235; C 3.114 -0.006 -3.737; Si 1.822 -0.623 -2.485; C 2.749 -1.829 -1.355; C 0.583 -1.663 -3.475; H 3.906 0.562 -3.243; H 2.660 0.642 -4.491; H 3.581 -0.851 -4.256; H 3.553 -1.323 -0.816; H 2.086 -2.278 -0.612; H 3.193 -2.641 -1.941; H 0.072 -1.061 -4.230; H 1.090 -2.487 -3.990; H -0.180 -2.093 -2.822; N 0.271 1.736 -1.014; H 0.929 1.234 -1.745; H 0.742 2.460 -0.469; H -0.585 2.108 -1.427"}}, "rates": {"method": "Transition-state theory for this one path, with no tunnelling or recrossing, for a free precursor molecule in 100 Pa of the co-reactant. It's capped where the step or its reverse would outrun the collisions of hard spheres 5 Å across. Where the two bind by over about 90 kJ/mol, most of the precursor can be held as their complex, and reacts more slowly than this. It's the forward rate alone, in the high-pressure limit, so a small molecule at a reactor's pressure can be far slower, and a surface far faster. The rates aren't checked against measurements, and an error of 10 kJ/mol changes one 8-fold at 300 °C. The methods share their entropies, whose error can be tenfold too, and isn't in the spread.", "200 °C": {"log10_of_the_rate_per_s": {"ωB97M-V": -40.8, "PBE0-D3(BJ)": -37.7, "r²SCAN-D4": -37.3, "ωB97M(2)": -41.0, "CCSD(T)": -40.5}, "spread_across_methods_in_powers_of_ten": 3.7, "in_ωB97M-V": {"set_by": "the saddle", "ΔH_kJ_per_mol": 400, "log10_of_the_prefactor_of_exp(−ΔH/RT)_per_s": 3.3}}, "300 °C": {"log10_of_the_rate_per_s": {"ωB97M-V": -33.1, "PBE0-D3(BJ)": -30.5, "r²SCAN-D4": -30.2, "ωB97M(2)": -33.3, "CCSD(T)": -32.9}, "spread_across_methods_in_powers_of_ten": 3.1, "in_ωB97M-V": {"set_by": "the saddle", "ΔH_kJ_per_mol": 400, "log10_of_the_prefactor_of_exp(−ΔH/RT)_per_s": 3.4}}, "400 °C": {"log10_of_the_rate_per_s": {"ωB97M-V": -27.7, "PBE0-D3(BJ)": -25.5, "r²SCAN-D4": -25.2, "ωB97M(2)": -27.9, "CCSD(T)": -27.5}, "spread_across_methods_in_powers_of_ten": 2.6, "in_ωB97M-V": {"set_by": "the saddle", "ΔH_kJ_per_mol": 401, "log10_of_the_prefactor_of_exp(−ΔH/RT)_per_s": 3.4}}}, "species": [{"species": "Se(SiMe3)2", "name": "bis(trimethylsilyl)selenium", "formula": "C6H18SeSi2", "spin": "singlet", "starts_relaxed": {"by the learned potential": 32, "by DFT, until clearly higher": 1}, "in_PBE0-D3(BJ)": {"bonds_to_the_centre": [{"ligand": "SiMe3", "count": 2, "distances_Å": {"Se–Si": 2.29}, "bond_order": 0.94, "relaxed_force_constant_N_per_m": 187, "ligand's_intrinsic_charge_e": 0.22}], "angles_degrees": {"Si–Se–Si": [103]}, "centre's_charge_e": {"intrinsic": -0.43, "Bader": -1.29}, "dipole_moment_D": 1.77, "highest_filled_level_eV": -6.39, "orbital_gap_eV": 6.05, "zero_point_energy_kJ_per_mol": 588.7, "entropy_at_298_K_J_per_mol_K": 534, "strongest_harmonic_infrared_bands_[cm⁻¹,km/mol]": [[372, 76], [841, 292], [860, 255], [877, 115], [1271, 140]], "atoms_Å": "Se 0.000 0.000 0.000; C -3.423 0.354 -0.381; Si -1.877 1.311 0.062; C -1.687 2.784 -1.073; C -1.975 1.889 1.837; H -3.423 0.032 -1.423; H -3.530 -0.530 0.250; H -4.300 0.990 -0.230; H -2.553 3.446 -0.981; H -1.600 2.481 -2.117; H -0.793 3.353 -0.813; H -1.065 2.417 2.127; H -2.108 1.046 2.517; H -2.819 2.571 1.967; C -0.802 -0.073 -3.367; Si -0.255 -1.169 -1.952; C 1.448 -1.855 -2.302; C -1.468 -2.575 -1.725; H -0.123 0.772 -3.491; H -1.810 0.317 -3.220; H -0.802 -0.651 -4.296; H 2.169 -1.051 -2.459; H 1.801 -2.468 -1.470; H 1.429 -2.480 -3.198; H -2.469 -2.210 -1.493; H -1.526 -3.175 -2.637; H -1.149 -3.224 -0.908"}}, {"species": "NH3", "name": "ammonia", "formula": "H3N", "smiles": "N", "spin": "singlet"}, {"species": "Se(SiMe3)(NH2)", "name": "amido(trimethylsilyl)selenium", "formula": "C3H11NSeSi", "spin": "singlet", "starts_relaxed": {"by the learned potential": 32, "by DFT, until clearly higher": 1}, "in_PBE0-D3(BJ)": {"bonds_to_the_centre": [{"ligand": "SiMe3", "count": 1, "distances_Å": {"Se–Si": 2.299}, "bond_order": 0.91, "relaxed_force_constant_N_per_m": 186, "ligand's_intrinsic_charge_e": 0.23}, {"ligand": "NH2", "count": 1, "distances_Å": {"Se–N": 1.886}, "bond_order": 0.96, "relaxed_force_constant_N_per_m": 260, "ligand's_intrinsic_charge_e": -0.2}], "angles_degrees": {"N–Se–Si": [94]}, "centre's_charge_e": {"intrinsic": -0.03, "Bader": -0.34}, "dipole_moment_D": 0.63, "highest_filled_level_eV": -6.37, "orbital_gap_eV": 5.69, "zero_point_energy_kJ_per_mol": 363.4, "entropy_at_298_K_J_per_mol_K": 425, "strongest_harmonic_infrared_bands_[cm⁻¹,km/mol]": [[240, 33], [758, 37], [862, 347], [883, 23], [1267, 81]], "atoms_Å": "Se 0.000 0.000 0.000; C 1.423 0.624 2.937; Si 0.004 1.280 1.909; C -1.635 1.072 2.779; C 0.260 3.068 1.436; H 2.374 0.725 2.411; H 1.279 -0.429 3.186; H 1.496 1.184 3.873; H -1.780 0.040 3.102; H -2.449 1.339 2.103; H -1.693 1.721 3.657; H -0.512 3.379 0.731; H 1.234 3.215 0.967; H 0.198 3.714 2.316; N -1.478 0.900 -0.750; H -2.190 0.204 -0.931; H -1.182 1.263 -1.647"}}, {"species": "SiHMe3", "name": "trimethylsilane", "formula": "C3H10Si", "smiles": "C[SiH](C)C", "spin": "singlet"}], "run_times": ["search over shapes, conformers and spins, with the learned potential OrbMol-v2, 4 runs (4 to 27 atoms): 11 to 170 s each on 4 vCPUs (AMD EPYC, Intel Xeon).", "PBE0-D3(BJ) relaxations and vibrations, in the DFT code (27 atoms): 148 s on 16 vCPUs (AMD EPYC).", "single points in four functionals, with PBE0's charges and bond orders, in the DFT code, 2 runs (27 to 31 atoms): 105 to 687 s each on 16 vCPUs (AMD EPYC, Intel Xeon).", "PBE0-D3(BJ) relaxations and vibrations, in the DFT code, 2 runs (4 to 14 atoms): 7 to 22 s each on 4 vCPUs (AMD EPYC).", "single points in four functionals, with PBE0's charges and bond orders, in the DFT code, 2 runs (4 to 14 atoms): 15 to 44 s each on 4 vCPUs (AMD EPYC).", "PBE0-D3(BJ) relaxations and vibrations, in the DFT code (17 atoms): 112 s on 8 vCPUs (AMD EPYC).", "single points in four functionals, with PBE0's charges and bond orders, in the DFT code (17 atoms): 81 s on 8 vCPUs (AMD EPYC).", "CCSD(T) in a triple-zeta basis, and MP2 in a quadruple-zeta one, in the DFT code (27 atoms): 32 s on one H200.", "CCSD(T) in a triple-zeta basis, and MP2 in a quadruple-zeta one, in the DFT code (4 atoms): 3 s on 4 vCPUs (AMD EPYC).", "CCSD(T) in a triple-zeta basis, and MP2 in a quadruple-zeta one, in the DFT code, 2 runs (14 to 17 atoms): 29 to 183 s each on 16 vCPUs (AMD EPYC, Intel Xeon).", "search for the saddle point, with the learned potential OrbMol-v2, 2 runs (31 atoms): 782 to 1,824 s each on 4 vCPUs (AMD EPYC).", "PBE0-D3(BJ) saddle search and vibrations, in the DFT code (31 atoms): 250 s on 16 vCPUs (Intel Xeon).", "CCSD(T) in a triple-zeta basis, and MP2 in a quadruple-zeta one, in the DFT code (31 atoms): 60 s on one H100."]}